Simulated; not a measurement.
{"formula": "BaPt3Ge3", "space_group": "Pm-3n", "property": "Bader charges", "method": {"name": "r²SCAN, with Bader's analysis of the density", "program": "our DFT code", "known_error": "In our tests on over 100 crystals, our DFT code's and VASP's mean charges of an element differed by 0.01 e in the median, and by about 0.3 e at most, in perchlorates, where our DFT code's match a calculation with all the electrons."}, "notes": ["A Bader charge is not an oxidation state: in a salt it's usually smaller, and in an alloy it also counts how the atoms share the space.", "Our own script averages the atoms' charges, and gives any maximum of the density on a bond between two like atoms of a non-metal or metalloid to those atoms.", "Electrons between the atoms, as in an electride, count as an atom's unless the density has a maximum there.", "The values leave out spin–orbit coupling."], "values": {"mean_charges_e": {"Ba": 1.44, "Pt": -1.0, "Ge": 0.52}, "mean_basin_volumes_Å3": {"Ba": 28.2, "Pt": 27.4, "Ge": 17.3}}, "structure": {"cell": {"a": 6.877}, "sites": [["Ba", "2a", 0, 0, 0], ["Pt", "6c", 0.25, 0, 0.5], ["Ge", "6d", 0.25, 0.5, 0]], "relaxed_in": "r²SCAN", "starting_structure": "a calculated one from the Alexandria database"}, "ground_state": {"method": "r²SCAN", "program": "our DFT code", "energy_above_hull_meV_per_atom": 101, "magnetic_order": "none"}, "run_times": {"this_property": ["Our DFT code, r²SCAN single point with Bader charges (14 atoms, 7×7×7 k-mesh): 44 s on 4 vCPUs (Intel Xeon)."]}}